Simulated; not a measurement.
{"material": "amorphous Hf₇₄La₂₆ oxynitride with 41% N", "nominal_atomic_percent": {"Hf": 29.0, "La": 10.19, "N": 24.93, "O": 35.88}, "how_its_cells_were_made": "The learned potential PET-MAD-S 1.6 cooled 6 melts of about 98 atoms (starting temperature 4400 to 4500 K) at 97 to 99 K/ps, with its pressure corrected to DFT's, to 45% of their starting temperature, and then to 300 K in a few ps. VASP, in r²SCAN+rVV10 without spin, then relaxed each glass's atoms and volume at 0 K. Springs kept the hot anions from pairing. So fast a quench leaves more disorder than a real glass has, and the composition may really crystallise or unmix.", "cell": "Number 3 of 6. One cell's values scatter about the glass's.", "atoms_in_the_cell": {"Hf": 30, "La": 10, "N": 26, "O": 36}, "structure": {"method": "A learned potential's quench, last relaxed in r²SCAN+rVV10 by our DFT code.", "cubic_cell_side_angstrom": 11.351, "positions_angstrom": {"Hf": [[2.45, 10.89, 3.62], [8.14, 0.63, 1.41], [10.57, 8.41, 9.16], [2.49, 5.31, 5.45], [6.13, 9.54, 6.25], [9.53, 3.61, 0.75], [5.55, 0.34, 4.14], [4.01, 5.97, 0.05], [3.45, 0.32, 6.6], [11.2, 6.05, 6.62], [7.62, 10.28, 9.49], [8.7, 8.12, 6.25], [8.52, 9.0, 3.2], [5.13, 3.52, 5.47], [10.01, 5.54, 3.51], [1.95, 6.69, 9.09], [4.63, 9.05, 9.12], [1.19, 4.7, 0.54], [3.03, 8.38, 5.99], [7.66, 3.56, 3.3], [6.82, 1.61, 7.37], [2.53, 8.53, 0.21], [4.47, 0.77, 9.78], [10.4, 2.92, 6.6], [11.28, 10.09, 6.06], [8.94, 0.56, 4.91], [9.85, 5.19, 9.4], [10.18, 0.67, 9.53], [7.97, 4.9, 6.13], [1.75, 10.66, 9.19]], "La": [[5.55, 6.76, 3.42], [0.11, 10.87, 1.09], [5.33, 5.89, 7.99], [1.26, 7.59, 3.15], [7.57, 6.75, 0.22], [4.05, 2.66, 2.13], [0.99, 2.68, 3.95], [5.36, 9.92, 1.21], [1.7, 3.16, 8.66], [6.26, 3.41, 10.83]], "N": [[9.64, 4.65, 7.43], [6.46, 4.86, 4.52], [3.42, 6.98, 4.52], [11.35, 6.36, 8.75], [0.6, 5.71, 4.5], [6.58, 3.67, 7.03], [0.86, 3.94, 6.48], [1.11, 8.74, 10.0], [7.11, 8.46, 4.82], [8.43, 5.02, 2.08], [3.62, 10.27, 10.48], [2.32, 0.98, 5.16], [1.96, 9.55, 1.86], [2.91, 1.06, 8.55], [9.51, 9.88, 4.99], [9.25, 3.9, 4.63], [4.21, 0.18, 2.67], [2.58, 4.89, 10.15], [4.4, 10.21, 5.28], [3.74, 7.42, 9.84], [10.99, 4.07, 10.69], [1.95, 6.62, 0.87], [10.62, 8.34, 7.06], [1.49, 9.35, 4.95], [9.54, 10.06, 10.06], [2.12, 6.75, 7.04]], "O": [[5.61, 10.87, 8.28], [1.99, 3.33, 1.69], [9.2, 7.09, 10.03], [7.08, 8.22, 1.97], [5.91, 2.32, 3.81], [6.32, 8.81, 10.2], [5.79, 5.65, 10.28], [6.88, 11.3, 11.29], [4.44, 7.71, 1.13], [1.05, 0.71, 2.76], [0.04, 10.82, 8.05], [9.47, 6.46, 5.38], [4.91, 8.17, 7.2], [0.69, 0.53, 10.42], [7.49, 2.58, 1.31], [7.74, 9.31, 7.65], [7.05, 0.01, 5.73], [9.34, 10.41, 1.95], [5.02, 4.76, 1.35], [2.84, 9.82, 7.64], [10.81, 0.99, 5.49], [3.35, 3.79, 4.3], [9.91, 7.58, 2.89], [7.42, 6.6, 7.09], [4.39, 1.98, 11.3], [3.9, 4.49, 6.8], [11.0, 4.38, 2.04], [10.85, 2.18, 8.37], [8.36, 4.49, 10.68], [8.79, 1.58, 3.2], [6.97, 10.91, 2.9], [8.22, 0.78, 8.8], [5.04, 1.54, 6.17], [5.84, 2.06, 9.07], [9.65, 1.46, 0.2], [8.57, 1.89, 6.4]]}}, "density": {"method": "The volume that VASP's r²SCAN+rVV10 gave after the learned potential's quench.", "known_error": "It was 4% from the measured density (root mean square) in 45 oxide glasses and dense films.", "g_per_cm3": 8.73}, "thermal_conductivity": {"method": "Calculated by the harmonic theory of Allen and Feldman, in r²SCAN+rVV10 without spin, by our plane-wave PAW DFT code. That relaxed the cell's atoms again at its volume, to 0.003 eV/Å, and found its force constants by perturbation theory, at 500 eV and Γ. They were interpolated to 4×4×4 wavevectors, with the long-ranged forces of the Born charges. A mode's diffusivity sums its couplings to the others by the heat flux, and we gave that sum's delta function a Gaussian's standard deviation of 0.99 meV, which is four spacings of the lower half of the modes. The modes have Bose–Einstein statistics, and the structure is frozen at every temperature. Anharmonicity, the long free paths of sound waves, any electrons' heat and a film's interfaces are left out.", "known_error": "It usually reads low, and it failed its check on films. For about 55 bulk oxide glasses at room temperature, it gave a median 0.8 of the measured value, and 0.65 to 1.1 for eight in ten. About a quarter of those were measured as diffusivities, which we multiplied by our own heat capacities. For 19 oxide and nitride films the median was 0.8 too, but that range was 0.5 to 1.6, and it predicted the changes between one laboratory's films no better than assuming none. In–Zn and In–Ga–Zn oxides read 0.45 to 0.75, and no oxide of Hf or Zr could be checked. Other temperatures are nearly unchecked, and the cold values can be much lower still, as Si₃N₄'s was at 100 K.", "at_300_k_w_per_m_k": 0.746, "along_x_y_and_z_at_300_k_w_per_m_k": [0.752, 0.752, 0.735], "by_temperature_w_per_m_k": {"100 K": 0.406, "150 K": 0.535, "200 K": 0.63, "250 K": 0.698, "300 K": 0.746, "400 K": 0.806, "500 K": 0.838, "600 K": 0.858}}, "dielectric_response": {"method": "Perturbation theory in r²SCAN+rVV10 by our DFT code, on a shifted 2×2×2 mesh, with the ions' part from the harmonic modes at Γ. One soft mode can dominate that part in a cell.", "known_error": "These weren't themselves checked against measurements. In 356 oxide cells both constants were a median 2% above those of a method in VASP, whose static constant erred by about 25% against measured oxides. That one was 1.6 to 1.8 times too high for five of nine films with much La or Zr, and only 0.4 to 0.6 of the four highest measured constants, those of Nb₂O₅, SrTa₂O₆, LaLuO₃ and a bismuth borate.", "electronic_dielectric_constant": 5.44, "static_dielectric_constant": 25.0, "mean_born_charges_e": {"Hf": 4.68, "La": 4.38, "N": -3.29, "O": -2.74}}, "run_times": ["r²SCAN+rVV10 relaxation, perturbation theory with a field and Allen–Feldman sums in our DFT code (102 atoms): 879 s on 16 vCPUs (AMD EPYC)."]}